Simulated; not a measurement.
{"formula": "Y4CSe3", "space_group": "Cmmm", "property": "electric field gradients and quadrupole couplings", "method": {"name": "r²SCAN", "program": "dft", "known_error": "In our tests on 74 crystals, 83 quadrupole couplings of various elements lay typically 10% from the measured ones, and within 25% four times in five, though small ones can be far off."}, "notes": ["The gradients are for atoms at rest. Vzz is the tensor's principal value of largest size. A site's number counts its element's sites in the structure's order."], "caution": "Some of these results are doubtful; see the notes after them.", "values": {"sites": {"Y1": {"Vzz_1e21_V_per_m2": 3.1, "asymmetry": 0.28}, "Y2": {"Vzz_1e21_V_per_m2": -3.5, "asymmetry": 0.53}, "C": {"Vzz_1e21_V_per_m2": -0.28, "asymmetry": 0.34, "Vzz_axis": "along b (towards a neighbouring Y)"}, "Se1": {"Vzz_1e21_V_per_m2": -4.23, "asymmetry": 0.03}, "Se2": {"Vzz_1e21_V_per_m2": -2.53, "asymmetry": 0.94}}}, "structure": {"cell": {"a": 8.076, "b": 11.277, "c": 3.904}, "sites": [["Y", "4g", 0.2891, 0, 0], ["Y", "4j", 0, 0.2771, 0.5], ["C", "2c", 0.5, 0, 0.5], ["Se", "2d", 0, 0, 0.5], ["Se", "4e", 0.25, 0.25, 0]], "relaxed_in": "r²SCAN", "starting_structure": "a calculated one from the Alexandria database"}, "ground_state": {"method": "r²SCAN", "program": "dft", "energy_above_hull_meV_per_atom": 12, "magnetic_order": "none"}, "notes_on_the_results": {"notes": ["By Löwdin's projections, C's p orbital along the axis of Vzz holds 1.18 electrons, and the two across it 1.16 each on average. These counts move charge from anions to cations, so they compare only between sites with like neighbours, and to about 0.03 electron. In our tests an imbalance of under 0.2 electron followed the gradient poorly.", "At Y1, Y2, Se1 and Se2, a coarser mesh of k-points may change the gradient by up to a quarter, or by 0.04 × 10²¹ V/m² where it is small.", "Where the asymmetry is near 1, Vzz's sign and axis say little."]}, "run_times": {"this_property": ["r²SCAN single point with electric field gradients, 2 runs (8 atoms): 10 s (1,024 k-points) and 20 s (2,200 k-points) on 16 vCPUs (Intel Xeon).", "r²SCAN single point (8 atoms, 528 k-points): 15 s on 4 vCPUs (AMD EPYC).", "Together these used 9.0 vCPU-minutes."]}}